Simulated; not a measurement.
{"formula": "Mo4Al17", "space_group": "C2/c", "property": "plasma frequency and Fermi velocity", "method": {"name": "r²SCAN", "program": "The DFT code and BoltzTraP2 26.3.1", "known_error": "In our tests on 28 metals, its plasma frequencies missed the measured ones by 13% in the median and were mostly too high, most of all in the magnets Fe and FeSn, at 1.7 and 2.6 times the measured."}, "notes": ["BoltzTraP2 interpolated the bands from 1926 irreducible k-points. The sums over the Fermi surface are at 300 K, without spin–orbit coupling. The plasma frequency is Drude's, unscreened. All electrons are taken to have one mean free path λ, which isn't calculated. Correlations that make electrons heavier are left out."], "structure": {"cell": {"a": 9.145, "b": 4.898, "c": 28.684, "beta": 96.62}, "sites": [["Mo", "8f", 0.1131, 0.1416, 0.4595], ["Mo", "8f", 0.2047, 0.3425, 0.8204], ["Al", "4e", 0, 0.8155, 0.25], ["Al", "8f", 0.0313, 0.3288, 0.2009], ["Al", "8f", 0.0598, 0.1701, 0.6555], ["Al", "8f", 0.0961, 0.3179, 0.1058], ["Al", "8f", 0.1238, 0.1637, 0.5542], ["Al", "8f", 0.1268, 0.3607, 0.0071], ["Al", "8f", 0.1345, 0.345, 0.9141], ["Al", "8f", 0.1835, 0.1633, 0.3697], ["Al", "8f", 0.227, 0.1588, 0.273]], "relaxed_in": "r²SCAN", "starting_structure": "a calculated one from the Materials Project"}, "values": {"plasma_frequency_eV": 2.27, "rms_fermi_velocity_1e5_m_per_s": 3.46, "resistivity_times_mean_free_path_1e-16_ohm_m2": 40.5, "lowest_plasma_frequency_eV": 1.46, "highest_plasma_frequency_eV": 2.72, "resistivity_times_mean_free_path_along_best_axis_1e-16_ohm_m2": 29.6, "resistivity_times_mean_free_path_along_worst_axis_1e-16_ohm_m2": 69.6}, "ground_state": {"method": "r²SCAN", "program": "dft", "energy_above_hull_meV_per_atom": 9, "magnetic_order": "none"}, "notes_on_the_results": {"notes": ["The plasma frequency is 2.72 eV at 2° from a, 2.43 along b and 1.46 at 2° from the normal to the ab plane, with a root mean square of 2.27. On their own k-mesh, these sums have 0.25 states per eV and atom at the Fermi level.", "The resistivity times λ is 29.6 × 10⁻¹⁶ Ω m² at 2° from a, 38.8 along b and 69.6 at 2° from the normal to the ab plane, with a harmonic mean of 40.5."]}, "run_times": {"this_property": ["r²SCAN single point with band energies, 11 runs (42 atoms, 80 k-points): from 19 s (bands at 46 k-points) to 2.2 min (bands at 320 k-points) on 16 vCPUs (AMD EPYC), summing to 17 min.", "BoltzTraP2, band interpolation and Boltzmann transport, 5 runs (42 atoms, 9 bands): from 3 s (46 irreducible k-points) to 15 s (1,926 irreducible k-points) on 4 vCPUs (Intel Xeon), summing to 28 s.", "Together these used 4.5 vCPU-hours."]}}